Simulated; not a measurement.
{"material": "amorphous B₀.₈Al₀.₂O₁.₅ on monolayer WS₂", "family": "amorphous insulators on monolayer channels", "design": {"channel": "WS2", "host": "B", "guest": "Al", "share": 0.2, "nitrogen": 0}, "what": "one periodic stack of amorphous B₀.₈Al₀.₂O₁.₅ and monolayer WS₂, with two interfaces", "formula": "Al11W12B45H8O88S24", "method": "A stack is periodic, with one perfect trigonal prismatic sheet of 12 formula units between the two faces of a film of the insulator. The film was melted and quenched alone by the learned potential PET-MAD, with every mass set to 25 u, and four hydrogens on each face, which extra anions balance (two H₂O in an oxide). Restraints kept it within 21 Å, the anions apart, and each hydrogen on an anion near its face. That potential, with D3's dispersion, laid the sheet on the film and set the stack's height. Then r²SCAN+rVV10 relaxed its atoms for up to about eight steps at Γ, and r²SCAN at one other k-point lined up the sheet and the film's middle by the potentials at their atoms. The insulator's edges are medians over 6 cells of the glass alone, which PET-MAD quenched and r²SCAN relaxed. They are from PBE0 with 1/ε∞ of exact exchange, in one snapshot of PET-MAD's zero-point and 300 K vibrations. The sheet is cut from the 2H crystal, as r²SCAN+rVV10 relaxes that. Its edges are the free sheet's in HSE06, each moved as spin–orbit coupling moves r²SCAN's. The code is our DFT code, but for the crystal, the spin–orbit shifts and the glass's ε∞, which are VASP's. VASP is version 6.6.1, in our patched build r9 for the channel, and its unpatched build for the permittivity. Stacks and cells of the glass are tested by their structures, with limits of our own, and those that fail are left out of the means. A stack fails if its film flew apart in the melt, if its film is polarised, if it holds a molecule of N₂, or if it partly crystallised. A cell of the glass fails for either of the last two reasons, and also counts as partly crystallised if neighbouring cations' bond-order vectors q₆ overlap by over 0.5 on average. One with a bond between two anions is also run in r²SCAN on 2×2×2 k-points, and fails unless it has a gap of at least 0.5 eV there. Any that fail several tests are counted under only one. The method's own check against measurements was made without these tests. A film counts as polarised if its ions' formal charges, such as −2 for O, add up to a dipole of over 15 e Å, or if its potential varies by over 1 eV with depth. That potential is r²SCAN's at the atoms, less the bulk glass's, averaged over each of six layers 3 Å deep, and without the part that the two surfaces share in the median of this design's films. In 3 of the 6 cells of the glass that count, the relaxation stopped with a force of over 0.1 eV/Å left. The largest is 0.39 eV/Å.", "check_against_measurements": {"summary": "This method failed its check, against 20 barriers for holes by photoemission on MoS₂ and WS₂ of one or more layers. A change of insulator was 1.31 eV off (root mean square), where 0.5 was allowed and predicting no change gives 1.28. The values were 1.0 eV off, and the worst, one each of TiO₂ and ZnO, 2.5 eV. Three changes of channel on silica were 0.95 eV off, against 0.57. Six conduction edges by internal photoemission were from 0.4 eV too low to 1.4 eV too high. These figures are from before hydrogen was tethered to the anions in the melt. The channel's gap, which the barrier for electrons subtracts, is unchecked, as are the density, the permittivity and the bonds.", "properties": {}}, "caveats": ["A stack has a gap if r²SCAN gives it over 0.3 eV at its one k-point. The others are averaged in, and the mean is unsound if they are the majority.", "By our own rule, a cell is partly crystallised if its cations' strongest Bragg peak is over half a perfect crystal's. Glassy ones have 0.15 to 0.4 of it, and some lie between.", "The hybrid's gaps of these glasses can miss those of real films by about 2 eV either way. Silica's is 9.9 eV against a measured 8.9 (Afanas'ev and Stesmans, 2000).", "The quick quench leaves defects in some films, such as molecules of water, or silicon with under four anions."], "caution": "Some of these results are doubtful; see the notes after them.", "this_stack": {"electron_barrier_ev": 3.342, "hole_barrier_ev": 3.885, "r2scan_gap_at_one_k_point_ev": 2.483}, "mean_of_all_stacks": {"electron_barrier_ev": 2.943, "hole_barrier_ev": 4.284, "percent_with_a_gap": 100.0}, "stacks_in_the_mean": "5 of 16", "partly_crystallised": false, "strongest_bragg_peak_of_the_cations": 0.171, "closest_pair_across_without_hydrogen": {"atoms": "S–O", "angstrom": 3.08}, "hydrogens_on_no_anion": 0, "oxygens_with_two_or_more_hydrogens": 0, "quench_ps": 15.0, "structure_from_learned_potential": {"lattice_angstrom": [[10.97, 0.0, 0.0], [-5.485, 9.5, 0.0], [0.0, 0.0, 25.649]], "sites_fractional": [["W", 0.1679, 0.6781, 0.0684], ["S", 0.8353, 0.3448, 0.0062], ["S", 0.8346, 0.3432, 0.1281], ["W", 0.3349, 0.0109, 0.068], ["S", 0.0015, 0.6791, 0.0085], ["S", 0.0001, 0.6759, 0.1295], ["W", 0.1678, 0.1777, 0.068], ["S", 0.8354, 0.8433, 0.0077], ["S", 0.8335, 0.8442, 0.1292], ["W", 0.335, 0.5107, 0.0677], ["S", 0.0016, 0.1768, 0.0067], ["S", 0.0007, 0.1776, 0.1287], ["W", 0.5011, 0.8438, 0.0677], ["S", 0.1679, 0.5116, 0.0075], ["S", 0.1672, 0.5102, 0.1284], ["W", 0.5007, 0.3435, 0.0672], ["S", 0.1665, 0.0099, 0.0083], ["S", 0.1687, 0.0119, 0.1293], ["W", 0.6673, 0.6771, 0.0679], ["S", 0.3335, 0.3433, 0.0067], ["S", 0.3347, 0.3443, 0.1286], ["W", 0.8345, 0.0104, 0.0677], ["S", 0.5013, 0.6771, 0.0066], ["S", 0.5009, 0.6776, 0.1287], ["W", 0.6678, 0.1775, 0.067], ["S", 0.3336, 0.844, 0.0071], ["S", 0.3352, 0.8448, 0.129], ["W", 0.8345, 0.5101, 0.0678], ["S", 0.5, 0.1765, 0.0062], ["S", 0.5021, 0.1783, 0.1283], ["W", 0.0008, 0.8437, 0.0691], ["S", 0.6686, 0.5109, 0.0066], ["S", 0.6668, 0.5098, 0.128], ["W", 0.0007, 0.3433, 0.0675], ["S", 0.6683, 0.0101, 0.0064], ["S", 0.6683, 0.0115, 0.1282], ["B", 0.6137, 0.2277, 0.4358], ["B", 0.8399, 0.0208, 0.8653], ["B", 0.8951, 0.6691, 0.7365], ["B", 0.4514, 0.9945, 0.4734], ["O", 0.3937, 0.5284, 0.6137], ["O", 0.9676, 0.3546, 0.7081], ["O", 0.829, 0.7207, 0.8786], ["O", 0.7647, 0.7148, 0.6201], ["Al", 0.4145, 0.6341, 0.4515], ["B", 0.8856, 0.9519, 0.7032], ["Al", 0.6623, 0.5332, 0.7744], ["B", 0.2174, 0.891, 0.86], ["O", 0.3058, 0.0279, 0.8469], ["O", 0.5767, 0.6354, 0.7853], ["B", 0.8621, 0.465, 0.4331], ["O", 0.0426, 0.3771, 0.6192], ["O", 0.2658, 0.7353, 0.3568], ["O", 0.1942, 0.7809, 0.8274], ["O", 0.1486, 0.5852, 0.5656], ["O", 0.7771, 0.4354, 0.3277], ["O", 0.154, 0.5664, 0.6782], ["O", 0.4112, 0.7249, 0.5649], ["B", 0.71, 0.4048, 0.2804], ["B", 0.3666, 0.5202, 0.6655], ["B", 0.9135, 0.5616, 0.5867], ["B", 0.9898, 0.6621, 0.5031], ["B", 0.3944, 0.1854, 0.6209], ["B", 0.8362, 0.8412, 0.873], ["B", 0.321, 0.148, 0.8699], ["O", 0.9036, 0.424, 0.8351], ["O", 0.3456, 0.4307, 0.7812], ["O", 0.2732, 0.2376, 0.4746], ["O", 0.3997, 0.6092, 0.844], ["O", 0.3187, 0.3899, 0.6879], ["O", 0.0227, 0.7164, 0.717], ["B", 0.1774, 0.1075, 0.463], ["B", 0.4792, 0.3313, 0.3124], ["Al", 0.5415, 0.5809, 0.3737], ["B", 0.2091, 0.9574, 0.6531], ["O", 0.5864, 0.9811, 0.6196], ["O", 0.8008, 0.1955, 0.548], ["O", 0.1084, 0.4681, 0.8847], ["O", 0.9522, 0.6686, 0.5533], ["O", 0.6191, 0.2441, 0.566], ["O", 0.394, 0.5318, 0.5207], ["B", 0.6319, 0.0535, 0.6638], ["O", 0.4198, 0.2669, 0.5775], ["O", 0.5667, 0.3121, 0.2795], ["B", 0.542, 0.3048, 0.5502], ["O", 0.6903, 0.9001, 0.5314], ["O", 0.0079, 0.5009, 0.3016], ["O", 0.8524, 0.4262, 0.5714], ["O", 0.7105, 0.7187, 0.3782], ["O", 0.7823, 0.4626, 0.2359], ["O", 0.3431, 0.9082, 0.7559], ["O", 0.1739, 0.0005, 0.6971], ["Al", 0.8461, 0.5762, 0.8543], ["O", 0.2373, 0.5264, 0.3122], ["Al", 0.4207, 0.397, 0.4886], ["O", 0.5782, 0.1143, 0.4693], ["O", 0.7927, 0.8545, 0.4583], ["O", 0.2339, 0.2038, 0.7486], ["O", 0.4433, 0.2736, 0.8638], ["O", 0.574, 0.3883, 0.7353], ["O", 0.9432, 0.9104, 0.3884], ["O", 0.9542, 0.4997, 0.3912], ["B", 0.0634, 0.9116, 0.3985], ["B", 0.0808, 0.4457, 0.5709], ["Al", 0.3553, 0.0822, 0.3839], ["O", 0.0859, 0.8042, 0.3941], ["O", 0.9374, 0.5904, 0.6396], ["O", 0.9104, 0.9727, 0.8977], ["O", 0.0427, 0.3562, 0.529], ["Al", 0.264, 0.7237, 0.5251], ["O", 0.835, 0.1356, 0.8615], ["Al", 0.7863, 0.2401, 0.8245], ["O", 0.9982, 0.0365, 0.7353], ["B", 0.6786, 0.8504, 0.4826], ["O", 0.5405, 0.0221, 0.7043], ["O", 0.8927, 0.5641, 0.4704], ["O", 0.5554, 0.7997, 0.4567], ["B", 0.9871, 0.0076, 0.5326], ["O", 0.7676, 0.167, 0.6679], ["B", 0.2958, 0.8403, 0.3176], ["B", 0.5759, 0.3073, 0.8496], ["O", 0.566, 0.3847, 0.5078], ["O", 0.1477, 0.8594, 0.9062], ["B", 0.4802, 0.9411, 0.7461], ["O", 0.3237, 0.969, 0.3299], ["O", 0.7556, 0.8781, 0.7226], ["O", 0.2986, 0.7943, 0.2685], ["O", 0.7745, 0.6424, 0.7091], ["O", 0.2718, 0.6624, 0.4591], ["O", 0.6623, 0.4547, 0.8379], ["O", 0.2197, 0.1544, 0.8982], ["O", 0.3843, 0.6295, 0.6983], ["B", 0.8084, 0.8219, 0.4078], ["O", 0.9721, 0.5852, 0.8994], ["B", 0.1097, 0.4728, 0.2871], ["B", 0.2609, 0.7862, 0.7817], ["O", 0.6237, 0.4787, 0.6473], ["O", 0.0833, 0.3848, 0.2459], ["B", 0.7249, 0.6142, 0.6567], ["B", 0.2601, 0.622, 0.714], ["B", 0.4342, 0.556, 0.8033], ["B", 0.0007, 0.4924, 0.8741], ["B", 0.0498, 0.4293, 0.6676], ["B", 0.1372, 0.0819, 0.7248], ["O", 0.9167, 0.9508, 0.6513], ["O", 0.1857, 0.051, 0.4124], ["B", 0.8669, 0.8553, 0.6118], ["B", 0.4007, 0.5948, 0.5679], ["O", 0.7605, 0.8855, 0.8364], ["O", 0.2949, 0.0475, 0.6163], ["O", 0.5375, 0.8857, 0.7785], ["O", 0.4644, 0.5063, 0.4338], ["B", 0.8354, 0.2353, 0.7128], ["B", 0.9355, 0.2209, 0.5392], ["O", 0.4171, 0.9168, 0.519], ["Al", 0.5522, 0.9067, 0.5601], ["O", 0.1286, 0.7527, 0.4911], ["B", 0.7587, 0.2892, 0.5612], ["O", 0.7511, 0.3334, 0.438], ["O", 0.8564, 0.6358, 0.7873], ["B", 0.556, 0.3685, 0.6833], ["O", 0.7821, 0.1945, 0.7606], ["B", 0.3018, 0.3431, 0.739], ["O", 0.5055, 0.4571, 0.3273], ["O", 0.9283, 0.8929, 0.5645], ["B", 0.0426, 0.7069, 0.6638], ["O", 0.5175, 0.2245, 0.4023], ["O", 0.355, 0.9504, 0.4331], ["Al", 0.6542, 0.8281, 0.7775], ["B", 0.3073, 0.6324, 0.3464], ["O", 0.1504, 0.8172, 0.6397], ["O", 0.0745, 0.0087, 0.4936], ["O", 0.4192, 0.6472, 0.3727], ["Al", 0.2074, 0.7671, 0.425], ["B", 0.9142, 0.4794, 0.3399], ["O", 0.3505, 0.2072, 0.3255], ["O", 0.4652, 0.2358, 0.6664], ["O", 0.9652, 0.1167, 0.5388], ["O", 0.2413, 0.6611, 0.7621], ["O", 0.6284, 0.2217, 0.8478], ["H", 0.3319, 0.1351, 0.2996], ["H", 0.3244, 0.8654, 0.2421], ["H", 0.1625, 0.3727, 0.2383], ["H", 0.7208, 0.4409, 0.2062], ["H", 0.0853, 0.7574, 0.9102], ["H", 0.1335, 0.0658, 0.9024], ["H", 0.2996, 0.5567, 0.8519], ["H", 0.1488, 0.504, 0.9187]]}, "structure_after_r2scan": {"lattice_angstrom": [[10.97, 0.0, 0.0], [-5.485, 9.5, 0.0], [0.0, 0.0, 25.649]], "sites_fractional": [["W", 0.1706, 0.7027, 0.0716], ["S", 0.8376, 0.3689, 0.0097], ["S", 0.8374, 0.3673, 0.1321], ["W", 0.3374, 0.0357, 0.0713], ["S", 0.0039, 0.703, 0.0111], ["S", 0.004, 0.7016, 0.1331], ["W", 0.1705, 0.2021, 0.0713], ["S", 0.8376, 0.8677, 0.0107], ["S", 0.8368, 0.8689, 0.1329], ["W", 0.3379, 0.5355, 0.0713], ["S", 0.0042, 0.2016, 0.0097], ["S", 0.0035, 0.2018, 0.1323], ["W", 0.5042, 0.8686, 0.0712], ["S", 0.1712, 0.5363, 0.0104], ["S", 0.1705, 0.5353, 0.1322], ["W", 0.5034, 0.368, 0.071], ["S", 0.1699, 0.035, 0.0106], ["S", 0.1713, 0.0361, 0.1329], ["W", 0.6706, 0.7021, 0.0715], ["S", 0.337, 0.3684, 0.0099], ["S", 0.3374, 0.3688, 0.1325], ["W", 0.8375, 0.0352, 0.0711], ["S", 0.5046, 0.7021, 0.01], ["S", 0.5038, 0.7021, 0.1326], ["W", 0.6707, 0.2018, 0.0707], ["S", 0.3372, 0.8689, 0.0102], ["S", 0.3379, 0.8693, 0.1326], ["W", 0.8378, 0.535, 0.0714], ["S", 0.5034, 0.2017, 0.0096], ["S", 0.5046, 0.2021, 0.1322], ["W", 0.004, 0.8687, 0.0721], ["S", 0.6711, 0.5354, 0.0101], ["S", 0.6699, 0.5344, 0.1321], ["W", 0.0038, 0.3681, 0.071], ["S", 0.6707, 0.0347, 0.0097], ["S", 0.6709, 0.0357, 0.1322], ["B", 0.6299, 0.2125, 0.4356], ["B", 0.8175, 0.0209, 0.8624], ["B", 0.8817, 0.6676, 0.7337], ["B", 0.4644, 0.9811, 0.474], ["O", 0.387, 0.512, 0.6162], ["O", 0.949, 0.362, 0.7086], ["O", 0.8058, 0.7214, 0.8746], ["O", 0.7685, 0.7136, 0.6144], ["Al", 0.4331, 0.6255, 0.4538], ["B", 0.8559, 0.954, 0.6969], ["Al", 0.6462, 0.5357, 0.7716], ["B", 0.1984, 0.8962, 0.8567], ["O", 0.2875, 0.0329, 0.8436], ["O", 0.5564, 0.6342, 0.7825], ["B", 0.8805, 0.4467, 0.4315], ["O", 0.04, 0.3708, 0.623], ["O", 0.2827, 0.7205, 0.3577], ["O", 0.1786, 0.7855, 0.8247], ["O", 0.1508, 0.5708, 0.565], ["O", 0.8049, 0.4313, 0.3293], ["O", 0.1415, 0.5695, 0.6782], ["O", 0.414, 0.709, 0.5665], ["B", 0.738, 0.4192, 0.2828], ["B", 0.3506, 0.5089, 0.6671], ["B", 0.9136, 0.5534, 0.5835], ["B", 0.9981, 0.6483, 0.5001], ["B", 0.3855, 0.1817, 0.618], ["B", 0.8136, 0.8421, 0.8696], ["B", 0.2999, 0.1525, 0.866], ["O", 0.8847, 0.4265, 0.8349], ["O", 0.3306, 0.4198, 0.7824], ["O", 0.2931, 0.2295, 0.4711], ["O", 0.3802, 0.6053, 0.8417], ["O", 0.2924, 0.3786, 0.6898], ["O", 0.0091, 0.7073, 0.7152], ["B", 0.1981, 0.098, 0.4614], ["B", 0.5032, 0.3227, 0.3125], ["Al", 0.5592, 0.5676, 0.377], ["B", 0.1892, 0.9541, 0.6508], ["O", 0.5852, 0.9696, 0.6204], ["O", 0.8088, 0.1839, 0.5485], ["O", 0.0896, 0.473, 0.8853], ["O", 0.9541, 0.6585, 0.5488], ["O", 0.6277, 0.233, 0.5697], ["O", 0.4073, 0.5189, 0.5234], ["B", 0.6218, 0.0516, 0.6625], ["O", 0.4252, 0.2563, 0.5721], ["O", 0.5973, 0.3158, 0.2793], ["B", 0.554, 0.2928, 0.5497], ["O", 0.6967, 0.8703, 0.5404], ["O", 0.0194, 0.4569, 0.3008], ["O", 0.8606, 0.4177, 0.5683], ["O", 0.7287, 0.7023, 0.3844], ["O", 0.8082, 0.5071, 0.243], ["O", 0.3238, 0.912, 0.7517], ["O", 0.1371, 0.9928, 0.6913], ["Al", 0.8269, 0.5783, 0.8522], ["O", 0.2581, 0.5093, 0.317], ["Al", 0.4365, 0.3854, 0.4912], ["O", 0.5905, 0.1025, 0.4712], ["O", 0.8057, 0.8254, 0.4676], ["O", 0.2084, 0.1909, 0.7486], ["O", 0.4234, 0.2779, 0.8606], ["O", 0.5606, 0.3941, 0.7312], ["O", 0.9578, 0.8966, 0.3969], ["O", 0.9786, 0.4771, 0.3917], ["B", 0.0802, 0.8981, 0.4001], ["B", 0.0836, 0.4321, 0.574], ["Al", 0.3733, 0.0673, 0.382], ["O", 0.1032, 0.7915, 0.3928], ["O", 0.9308, 0.5837, 0.6364], ["O", 0.8877, 0.9726, 0.8947], ["O", 0.056, 0.3372, 0.5345], ["Al", 0.271, 0.7084, 0.5254], ["O", 0.8136, 0.1361, 0.8594], ["Al", 0.7663, 0.2429, 0.8237], ["O", 0.971, 0.0444, 0.7275], ["B", 0.6928, 0.8279, 0.4904], ["O", 0.5226, 0.0266, 0.6996], ["O", 0.9047, 0.549, 0.4668], ["O", 0.5749, 0.7901, 0.4619], ["B", 0.0001, 0.0003, 0.5279], ["O", 0.7565, 0.1671, 0.6672], ["B", 0.3118, 0.8225, 0.3173], ["B", 0.556, 0.3097, 0.8474], ["O", 0.5856, 0.3738, 0.5071], ["O", 0.126, 0.8658, 0.9023], ["B", 0.4614, 0.9459, 0.7418], ["O", 0.3429, 0.9528, 0.3287], ["O", 0.7305, 0.8735, 0.7191], ["O", 0.3102, 0.7701, 0.269], ["O", 0.7658, 0.6464, 0.7046], ["O", 0.288, 0.6505, 0.4598], ["O", 0.6438, 0.4563, 0.8347], ["O", 0.1968, 0.1599, 0.8925], ["O", 0.3695, 0.6215, 0.6977], ["B", 0.8238, 0.8017, 0.4157], ["O", 0.9524, 0.5904, 0.8984], ["B", 0.1357, 0.4502, 0.2881], ["B", 0.2461, 0.7911, 0.7792], ["O", 0.6217, 0.4777, 0.6426], ["O", 0.1289, 0.3761, 0.2448], ["B", 0.7223, 0.6146, 0.6519], ["B", 0.2495, 0.6233, 0.7133], ["B", 0.4157, 0.5501, 0.8019], ["B", 0.9813, 0.4963, 0.8741], ["B", 0.0385, 0.4306, 0.669], ["B", 0.1084, 0.0789, 0.7204], ["O", 0.8797, 0.954, 0.6444], ["O", 0.204, 0.0381, 0.411], ["B", 0.8606, 0.8583, 0.607], ["B", 0.4046, 0.5792, 0.5699], ["O", 0.7383, 0.8869, 0.8329], ["O", 0.2797, 0.0464, 0.6151], ["O", 0.5189, 0.8904, 0.7743], ["O", 0.4803, 0.4967, 0.4369], ["B", 0.8187, 0.2395, 0.7124], ["B", 0.9405, 0.2044, 0.5363], ["O", 0.4274, 0.9024, 0.5194], ["Al", 0.5574, 0.8891, 0.5625], ["O", 0.1388, 0.737, 0.4895], ["B", 0.7675, 0.2783, 0.5624], ["O", 0.7686, 0.3157, 0.4364], ["O", 0.8394, 0.637, 0.7844], ["B", 0.5468, 0.3714, 0.6794], ["O", 0.7606, 0.1994, 0.7594], ["B", 0.2796, 0.3312, 0.7405], ["O", 0.5215, 0.4432, 0.3309], ["O", 0.9523, 0.9013, 0.5662], ["B", 0.0338, 0.7, 0.6623], ["O", 0.5355, 0.2082, 0.4008], ["O", 0.3714, 0.9361, 0.4325], ["Al", 0.6307, 0.8269, 0.7744], ["B", 0.3279, 0.6199, 0.3489], ["O", 0.141, 0.8141, 0.6392], ["O", 0.0987, 0.002, 0.4939], ["O", 0.4434, 0.6423, 0.3748], ["Al", 0.2233, 0.7535, 0.4246], ["B", 0.9372, 0.4571, 0.3403], ["O", 0.376, 0.1937, 0.3224], ["O", 0.451, 0.2385, 0.6637], ["O", 0.9572, 0.0959, 0.5216], ["O", 0.2348, 0.6681, 0.7607], ["O", 0.6088, 0.2241, 0.8473], ["H", 0.3625, 0.1258, 0.2955], ["H", 0.3342, 0.8369, 0.241], ["H", 0.2161, 0.3778, 0.2382], ["H", 0.7482, 0.4956, 0.2137], ["H", 0.0647, 0.7638, 0.907], ["H", 0.1112, 0.0712, 0.8975], ["H", 0.2809, 0.5513, 0.8508], ["H", 0.1334, 0.5152, 0.9183]]}, "definitions": "The barrier for holes is the channel's valence edge less the insulator's, and that for electrons is the insulator's conduction edge less the channel's. By our own rule, the glass's valence edge passes over one filled level for every 20 anions, which in oxides usually puts it 0.2 to 0.7 eV under the highest, and with nitrogen can put it further. Its conduction edge passes over up to as many empty levels that are spread over fewer than ten atoms.", "notes_on_the_results": {"caveats": ["The barriers rest on the dipoles of the film's faces, which the potential and the assumed amount of hydrogen set, and the standard errors leave that out. The potential feels no long-range field, and nothing keeps a film unpolarised. So a stack's barriers are for the film's middle, between faces whose own can differ by up to 1 eV in the stacks that count. An insulator that is grown on a sheet may meet it quite differently, and its screening of the sheet's gap isn't included."]}, "run_times": ["r²SCAN and HSE06 on the channel in our DFT code, 2 runs (3 to 12 atoms): 22 to 28 s each on 16 vCPUs (AMD EPYC, Intel Xeon).", "melt, quench and vibrations of the glass with PET-MAD, 6 runs (125 atoms): 2,141 to 2,921 s each on 4 vCPUs (AMD EPYC).", "r²SCAN relaxation of the glass in our DFT code, 6 runs (125 atoms): 354 to 1,582 s each on 16 vCPUs (AMD EPYC, Intel Xeon).", "levels of the glass in our DFT code, once with HSE06 and twice with dielectric-dependent PBE0, 6 runs (125 atoms): 179 to 398 s each on 16 vCPUs (AMD EPYC, Intel Xeon).", "melt and quench of the film with PET-MAD, 16 runs (152 atoms): 2,791 to 3,656 s each on 4 vCPUs (AMD EPYC).", "relaxation of the sheet on the film with PET-MAD and D3, 16 runs (188 atoms): 478 to 703 s each on 4 vCPUs (AMD EPYC).", "r²SCAN+rVV10 relaxation of the stack in our DFT code, 16 runs (188 atoms): 52 to 246 s each on 16 vCPUs (AMD EPYC, Intel Xeon)."]}